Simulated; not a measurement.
{"formula": "C16H20O", "space_group": "P2_1", "property": "relaxed structure and formation energy", "method": {"name": "r²SCAN+rVV10", "program": "dft", "known_error": "On molecular and organic crystals with hydrogen in our tests, none with a Hubbard U, it put 14 formation energies 0.1 eV per atom below their measured enthalpies, and made volumes 5% too small, on average. Its competing phases and elements may have used any of our builds. Put on one zero, their energies agreed within 0.13 meV per atom in nine of ten, but about one magnetic run in fifty ended in another state."}, "notes": ["The hull is built from a list of measured and predicted phases of these elements, in the same method. Most of those were relaxed by a learned potential and then loosely by DFT, which in a few left the potential's cell as it was.", "The formation energy leaves out zero-point energy, which matters with so much hydrogen.", "The cohesive energy is relative to free atoms, and not to free molecules.", "An organic compound can lie far above the hull and still keep, since its bonds change only over high barriers.", "The groups are judged by their atoms' distances, and leave out bonds to metals.", "A label such as C1 counts that element's sites, in the structure's order.", "The formation energy is relative to graphite, H₂ molecules and O₂ molecules.", "Our list of phases has no other structure of this formula, so none was compared.", "In a crystal of molecules, the gap in r²SCAN+rVV10 was typically 35 to 45% narrower than by G₀W₀ in our tests."], "structure": {"cell": {"a": 11.522, "b": 4.582, "c": 11.968, "beta": 93}, "sites": [["C", "2a", -0.0034, 0, 0.1609], ["C", "2a", 0.0032, 0.8771, 0.2796], ["C", "2a", 0.1061, 0.9286, 0.1], ["C", "2a", 0.1123, 0.9832, 0.3473], ["C", "2a", 0.1159, 0.8461, 0.4621], ["C", "2a", 0.1986, 0.6754, 0.5024], ["C", "2a", 0.2142, 0.0403, 0.1659], ["C", "2a", 0.222, 0.9226, 0.2853], ["C", "2a", 0.2824, 0.5074, 0.5421], ["C", "2a", 0.3179, 0.4948, 0.8043], ["C", "2a", 0.3272, 0.3409, 0.9043], ["C", "2a", 0.3849, 0.6188, 0.6144], ["C", "2a", 0.3975, 0.4486, 0.7223], ["C", "2a", 0.4156, 0.1368, 0.9229], ["C", "2a", 0.4859, 0.2445, 0.7413], ["C", "2a", 0.4947, 0.0889, 0.8412], ["H", "2a", 0.0062, 0.6378, 0.2756], ["H", "2a", 0.0144, 0.7379, 0.836], ["H", "2a", 0.041, 0.8869, 0.5119], ["H", "2a", 0.0747, 0.4331, 0.6766], ["H", "2a", 0.0804, 0.4139, 0.8852], ["H", "2a", 0.1009, 0.0208, 0.0155], ["H", "2a", 0.1042, 0.221, 0.3581], ["H", "2a", 0.1125, 0.6909, 0.09], ["H", "2a", 0.2115, 0.2798, 0.1683], ["H", "2a", 0.2358, 0.6855, 0.2831], ["H", "2a", 0.25, 0.6571, 0.7904], ["H", "2a", 0.2665, 0.383, 0.9688], ["H", "2a", 0.2796, 0.2734, 0.5257], ["H", "2a", 0.2928, 0.9802, 0.124], ["H", "2a", 0.2975, 0.0149, 0.3319], ["H", "2a", 0.3692, 0.8482, 0.6344], ["H", "2a", 0.4238, 0.016, 1.0007], ["H", "2a", 0.4367, 0.4289, 0.1451], ["H", "2a", 0.4516, 0.7075, 0.3217], ["H", "2a", 0.4972, 0.7795, 0.5128], ["O", "2a", 0.4903, 0.5981, 0.5568]], "relaxed_in": "r²SCAN+rVV10", "before_relaxation": {"source": "a measured one from the Crystallography Open Database", "space_group": "P2_1", "cell": {"a": 11.79, "b": 4.713, "c": 12.047, "beta": 93.58}, "sites": [["C", "2a", 0.0015, 0, 0.1639], ["C", "2a", 0.0083, 0.8762, 0.2816], ["C", "2a", 0.1084, 0.9378, 0.1046], ["C", "2a", 0.1142, 0.9815, 0.3505], ["C", "2a", 0.1183, 0.8458, 0.4647], ["C", "2a", 0.1994, 0.6782, 0.5045], ["C", "2a", 0.2137, 0.0482, 0.1717], ["C", "2a", 0.2214, 0.927, 0.2898], ["C", "2a", 0.2809, 0.5116, 0.5433], ["C", "2a", 0.3173, 0.4867, 0.8015], ["C", "2a", 0.3255, 0.3358, 0.9001], ["C", "2a", 0.3837, 0.6134, 0.6143], ["C", "2a", 0.3964, 0.447, 0.722], ["C", "2a", 0.4124, 0.1408, 0.9205], ["C", "2a", 0.4837, 0.2525, 0.7432], ["C", "2a", 0.4912, 0.0998, 0.8419], ["H", "2a", 0.0103, 0.6665, 0.2771], ["H", "2a", 0.0096, 0.7079, 0.832], ["H", "2a", 0.0521, 0.8881, 0.5111], ["H", "2a", 0.0606, 0.4309, 0.6806], ["H", "2a", 0.0649, 0.4183, 0.8792], ["H", "2a", 0.1031, 0.0291, 0.0304], ["H", "2a", 0.1067, 0.1912, 0.3603], ["H", "2a", 0.1156, 0.7305, 0.0937], ["H", "2a", 0.2105, 0.2579, 0.1753], ["H", "2a", 0.2348, 0.7199, 0.2862], ["H", "2a", 0.257, 0.6186, 0.7879], ["H", "2a", 0.2714, 0.3659, 0.9541], ["H", "2a", 0.2776, 0.3091, 0.5287], ["H", "2a", 0.2826, 0.9947, 0.1337], ["H", "2a", 0.2871, 0.0134, 0.3324], ["H", "2a", 0.3731, 0.8185, 0.6323], ["H", "2a", 0.4176, 0.0362, 0.988], ["H", "2a", 0.4491, 0.4665, 0.1445], ["H", "2a", 0.4615, 0.7238, 0.3102], ["H", "2a", 0.4956, 0.7322, 0.5188], ["O", "2a", 0.4849, 0.5835, 0.5551]]}}, "values": {"formation_energy_eV_per_atom": -0.087, "energy_above_hull_meV_per_atom": 156, "cohesive_energy_eV_per_atom": 4.76, "band_gap_eV": 4.13, "gap_is_direct": false, "least_direct_gap_eV": 4.46, "density_g_per_cm3": 1.2, "volume_Å3_per_atom": 8.53, "magnetic_order": "none", "covalent_groups_of_non_metals_per_formula_unit": {"C16H20O": 1}, "dimensions_of_bonding": 0, "is_polar": true, "nearest_neighbours_Å": {"H–O": 0.99, "C–H": 1.08, "C–C": 1.3}, "neighbours": {"C1, C2, C3, C7 and C8": "2 H at 1.09 to 1.10 Å (106 to 107° apart) and 2 C at 1.52 to 1.54 Å (C–C–C 111 to 112°)", "C4": "1 H at 1.10 Å and 3 C (1 at 1.51, 1 at 1.52 and 1 at 1.54 Å)", "C5 and C9": "1 H at 1.09 Å and 2 C (1 at 1.30 to 1.31 and 1 at 1.51 to 1.52 Å) (C–C–C 123 to 125°)", "C6": "2 C at 1.30 and 1.31 Å (179° apart)", "C10, C11, C14, C15 and C16": "1 H at 1.08 to 1.09 Å and 2 C at 1.39 Å (C–C–C 120°)", "C12": "1 H at 1.09 Å, 1 O at 1.43 Å and 2 C at 1.51 and 1.52 Å", "C13": "3 C (2 at 1.39 and 1 at 1.51 Å)", "H1, H2, H3, H4, H5, H6, H7, H8, H9, H10, H11, H12, H13, H14, H15, H16, H17, H18 and H19": "1 C at 1.08 to 1.10 Å", "H20": "1 O at 0.99 Å, facing 1 O at 1.69 Å (O–H···O 177°)", "O": "1 H at 0.99 Å and 1 C at 1.43 Å"}, "lowest_mixture_of_other_formulas": [{"formula": "CH4", "space_group": "I-43m", "share_of_atoms": 0.608, "formation_energy_eV_per_atom": -0.258, "structure_is_from": "the Materials Project"}, {"formula": "C", "share_of_atoms": 0.311}, {"formula": "H2O", "space_group": "R-3", "share_of_atoms": 0.081, "formation_energy_eV_per_atom": -1.067, "structure_is_from": "the Materials Project"}], "energy_above_that_mixture_meV_per_atom": 156}, "measured": ["Measured at 133 K: a = 11.790 Å, b = 4.713 Å, c = 12.047 Å and β = 93.58° (Ye et al., Organic letters, 2012; COD 1507178). The relaxed volume is 5.6% smaller. In the measured cell, the relaxed fractional coordinates put every atom but H within 0.10 Å of its measured place, and every H within 0.24 Å. A measured place of H is often rough, above all where it was found with X-rays, which hardly see H and put it too near the atom that it is bonded to."], "notes_on_the_results": {"notes": ["DFT reaches this structure both by itself and after a learned potential has taken the relaxation's first steps. No distortion of lower symmetry was looked for, except any that an order of spins or orbitals brings, so the crystal may be unstable against one.", "Its volume ends 6% smaller than in the measured structure from which it began. The calculation leaves out thermal and zero-point expansion.", "The strongest bonds, judged by their lengths, form separate C₁₆H₂₀O groups, and the shortest contact between those is H–O at 1.69 Å. Between atoms other than H it is O–O at 2.68 Å.", "No moments survive from a start with parallel spins.", "The band gap is indirect, from the zone-boundary point k = (0.5, 0.5, −0.5) to the zone-boundary point k = (0.5, 0, −0.5). The least direct gap lies at a point near k = (0.29, 0.45, 0.16). Here k is in the reciprocal axes of the conventional cell."]}, "run_times": {"relaxation_and_ground_state": ["The learned potential PET-MAD, first guess at the structure, which DFT may not use (74 atoms): 71 s on 4 vCPUs (AMD EPYC).", "r²SCAN+rVV10 single point, 2 runs (74 atoms, 16 k-points, spin-polarised): 14 to 17 s each on 16 vCPUs (AMD EPYC).", "r²SCAN+rVV10 relaxation, 3 runs (74 atoms): from 29 s (12 k-points, 10 steps) to 48 s (16 k-points, 16 steps) on 16 vCPUs (AMD EPYC), summing to 1.8 min.", "r²SCAN+rVV10 single point with band energies, 3 runs (74 atoms, 20 k-points): from 24 s (bands at 15 k-points) to 37 s (bands at 55 k-points) on 16 vCPUs (AMD EPYC), summing to 96 s.", "Together these used 67 vCPU-minutes."]}}